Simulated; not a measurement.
{"formula": "Ag2SeO4", "space_group": "I-42m", "property": "orbital make-up of the electronic states", "method": {"name": "r²SCAN, with Löwdin's projections of the states", "program": "our DFT code", "known_error": "In our tests on 61 crystals, our DFT code and VASP agreed within 0.05 eV on a centre and 1 point on a share nine times in ten, but another choice of orbitals often changes a share by 10 to 60% of itself, and typically moves a centre by 0.1 eV, or by 0.3 for an early metal's d and 0.7 for a metal's p."}, "notes": ["Our DFT code projects the states on free atoms' orbitals, made orthogonal by Löwdin's method, and our own script averages over energy, so counts and shares are approximate.", "A shell's centre is the mean energy of the middle 80% of its filled states, over all its element's atoms, and its marks are the means around their 10% and 90% points. Its count includes its share of the bonds, so a formally empty shell has one too.", "What a shell has below the lowest energy that is counted, as in the 2s bands of N, O and F, is left out, so its count can be short.", "Energies are from the valence-band top, and states are counted down to −12 eV. A shell may have gaps between its marks, so its centre is a mean and needn't be a level. Weight in a distant band can pull a mark far out, and the centre too.", "The shares of the highest filled and the lowest empty state are means over any states that are degenerate with them. Those within 0.3 eV can differ, since a flatter band nearby can outweigh that state.", "These states are calculated without spin–orbit coupling, which would split Se 4p.", "The remaining notes are on the crystal's structure and ground state.", "r²SCAN puts Cu's and Ag's filled d levels too high, so such a compound's gap is typically 0.8 to 1.5 eV too narrow, and can close."], "caution": "Some of these results are doubtful; see the notes after them.", "values": {"filled_shells": {"Ag 4d": {"electrons_per_atom": 9.9, "centre_eV": -2.35, "lower_mark_eV": -4.1, "upper_mark_eV": -1.2}, "Se 4p": {"electrons_per_atom": 1.4, "centre_eV": -7.28, "lower_mark_eV": -7.6, "upper_mark_eV": -4.7}, "O 2p": {"electrons_per_atom": 4.9, "centre_eV": -4.33, "lower_mark_eV": -7.7, "upper_mark_eV": -1.7}}, "shares_within_0.3_eV_of_the_valence_band_top_percent": {"Ag 4d": 55, "O 2p": 43, "the rest": 1}, "shares_within_0.3_eV_of_the_conduction_band_bottom_percent": {"O 2p": 11, "Ag 4d": 4, "the rest": 85}, "shares_of_the_highest_filled_state_percent": {"Ag 4d": 53, "O 2p": 46, "the rest": 1}, "shares_of_the_lowest_empty_state_percent": {"O 2p": 8, "Ag 4d": 4, "the rest": 88}}, "structure": {"cell": {"a": 6.122, "c": 5.948}, "sites": [["Ag", "4d", 0, 0.5, 0.25], ["Se", "2a", 0, 0, 0], ["O", "8i", 0.1587, 0.1587, 0.1558]], "relaxed_in": "r²SCAN", "starting_structure": "a calculated one from the Alexandria database"}, "ground_state": {"method": "r²SCAN", "program": "our DFT code", "energy_above_hull_meV_per_atom": 29, "magnetic_order": "none"}, "notes_on_the_results": {"notes": ["The rest of the states lies in shells that aren't named, such as most elements' outer s, or in no orbital, as between the atoms. At the conduction-band bottom it is so large that the named shells are a poor description. Most metals' empty p shells aren't projected on, so their neighbours' counts and shares take in part of that weight.", "The remaining notes are on the crystal's structure and ground state.", "The crystal lies 29 meV per atom above another structure of this formula, a measured one (COD 7209359) in space group Fddd."]}, "run_times": {"this_property": ["Our DFT code, r²SCAN single point with density of states (7 atoms, 7×7×7 k-mesh, 13×13×13 k-mesh for the density of states): 12 s on 16 vCPUs (AMD EPYC)."]}}